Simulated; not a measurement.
{"step": "SiOC(CH3)(CHC(CH3)(O))* → acac* + Si*", "abbreviations": {"acac": "acetylacetonate, C5H7O2"}, "face": "CoSi₂(111)", "about": "Part of a network of reactions for the thermal atomic layer deposition of CoSi2 on itself. The slab was cut from the crystal at rev-vdW-DF2's lattice (a = 5.349 Å), and is 10.7 Å thick, with its lowest 50% of atoms held and Si outermost. In rev-vdW-DF2 it had the lowest surface energy of 18 endings of 9 low-index faces that aren't polar, each in its smallest cell, at chemical potentials midway between those of the film's equilibria with its two neighbouring solids. In rev-vdW-DF2's tests of this slab with Cl, CO and an adatom, a finer k-mesh than the energies' moved an energy of adsorption by up to 0.02 eV (1.6%), a wider cell (where the site was the same) by 0.01 eV (1.2%), and more held layers by 0.09 eV (7.5%), where the percentages are of those energies' mean size.", "method": "Plane-wave PAW DFT in our DFT code. rev-vdW-DF2 made the structures and vibrations, from starts that learned potentials proposed, and r²SCAN+rVV10, optB88-vdW and RPBE are single points on those structures. optB88-vdW is close kin to rev-vdW-DF2, so their agreement shows little, and RPBE has no dispersion, so it binds large fragments too weakly. A star marks what is adsorbed. Each fragment is alone in its cell on a clean face, where a film that grows is crowded and rough. Energies are electronic, with no zero-point energy unless they say so. The slab is Co36Si72, with its lowest 54 atoms held, in a cell of 1.12 nm² by 30 Å, with a dipole correction. Its k-mesh is 2×2 shifted for structures and 3×3 shifted for energies, which are extrapolated from a Gaussian smearing of 0.2 eV. Each energy had a search for lower electronic states. rev-vdW-DF2's also tested for a magnet, and the other methods have spin only where it found one. Wavenumbers are with the slab held still, so by the reduced mass the stretch of a bond to one of its atoms is too low, by up to about half where that atom is much the lighter. Reactants and products are each at their lowest found, and apart, from runs that aren't among those timed here. Atoms count as bonded within 1.22 times the sum of their covalent radii plus 0.1 Å, and hollows of different stacking aren't told apart.", "search": "The learned potential PET-MAD began 18 scans and 40 guesses with the bonds half made, and refined the lowest, which it also tried at 24 other places. Another learned potential climbed from 32 copies of the lowest tops. DFT tried 4 of the lowest paths, and a lower one may exist. Moves between sites and conformers are taken to be faster than the step. One calculator jumped between all these structures, which is the likely cause of any warning on its trajectory's energy.", "known_errors": ["Against 15 barriers of small molecules on Ru, Rh, Ir and NiAl, derived from measurements (three are those of functionals that match molecular beams, one of them RPBE), the mean absolute error was 0.41 eV (46% of the mean size) in rev-vdW-DF2, 0.50 (55%) in r²SCAN+rVV10, 0.35 (39%) in optB88-vdW and 0.16 (18%) in RPBE. On average rev-vdW-DF2 put the 7 from the gas 0.56 eV (77%) too low, the 5 splittings on the surface 0.29 eV (31%) too low and the 3 recombinations 0.28 eV (22%) too high. In rev-vdW-DF2, 29 differences between them of over 0.2 eV (0.87 on average) were 58% off, and 86% had the right sign. So rev-vdW-DF2 missed our pass mark (0.2 eV and 25%, with differences under 50% off and 85% right in sign). RPBE met it. Trends between faces are barely tested. No measured case had a halogen, a precursor or a large ligand, or was on Mo or a silicide.", "A random 162 steps were searched again on PET-MAD alone, about three times as hard and from another seed. In rev-vdW-DF2 its top was over 0.1 eV lower (about 14% of a typical barrier) in 24, and that much higher in 11. Only 10 of the lower ones were converged saddles that lead to the products, and those were at most 0.5 eV lower.", "As a test of the program alone, VASP made r²SCAN+rVV10 single points on the same structures for 1099 steps of smaller fragments without spin. Its barriers differed from our DFT code's by a mean 0.004 eV (0.6% of their mean size), and by at most 0.03."], "outcome": "The top is a saddle that was converged on DFT's forces, with a negative curvature along its mode. DFT relaxations from its two sides gave the structures before and after it. Those could stop at 0.05 eV/Å, so either may be a shelf and no true minimum.", "top_above_the_reactants_eV": {"rev-vdW-DF2": 0.84, "r²SCAN+rVV10": 1.28, "optB88-vdW": 0.74, "RPBE": 0.96, "range": "0.54 eV, 57% of their mean size (0.54 eV without RPBE)"}, "reaction_energy_eV": {"rev-vdW-DF2": 0.23, "r²SCAN+rVV10": 0.35, "optB88-vdW": 0.18, "RPBE": 0.41, "range": "0.23 eV, 79% of their mean size (0.17 eV without RPBE)", "signs": "agree"}, "rates": {"about": "By transition-state theory, at kT/h over the highest in free energy of the top and the two sides, with no tunnelling, diffusion or count of equivalent paths. Where two fragments meet, a constant is per site, and is to be multiplied by both coverages. The adsorbate's atoms vibrate harmonically on a rigid slab, with imaginary modes and those under 50 cm⁻¹ raised to that, which understates the entropy of what is loosely bound.", "°C": [200, 300, 400], "forward": {"rev-vdW-DF2_zero_point_change_to_the_top_eV": -0.04, "rev-vdW-DF2_prefactor_over_the_top_at_300_°C_per_s": "2.7e+13", "log10_rate_constant_per_s": {"rev-vdW-DF2": [4.8, 6.4, 7.5], "r²SCAN+rVV10": [0.2, 2.5, 4.2], "optB88-vdW": [5.9, 7.3, 8.2], "RPBE": [3.6, 5.3, 6.6], "range": [5.7, 4.8, 4.0], "range_without_RPBE": [5.7, 4.8, 4.0]}}, "backward": {"rev-vdW-DF2_zero_point_change_to_the_top_eV": 0.0, "rev-vdW-DF2_prefactor_over_the_top_at_300_°C_per_s": "4.5e+12", "log10_rate_constant_per_s": {"rev-vdW-DF2": [6.1, 7.3, 8.1], "r²SCAN+rVV10": [2.8, 4.5, 5.7], "optB88-vdW": [6.7, 7.8, 8.5], "RPBE": [6.8, 7.8, 8.6], "range": [4.0, 3.3, 2.9], "range_without_RPBE": [3.9, 3.3, 2.8]}}}, "in_rev-vdW-DF2": {"apart": {"SiOC(CH3)(CHC(CH3)(O))*": "O to 1 Si; Si to 3 Co and 4 Si", "acac*": "O to 1 Si (×2)", "Si*": "Si to 3 Co and 4 Si"}, "along_the_path": {"before": {"eV_against_the_top_on_the_structures_mesh": -0.4, "parting_O14–Si15_Å": 1.77, "bonded": "O to 1 Si; Si to 1 Co and 2 Si"}, "top": {"eV_against_the_top_on_the_structures_mesh": 0.0, "parting_O14–Si15_Å": 2.43, "bonded": "O to 1 Si; Si to 2 Co and 4 Si"}, "after": {"eV_against_the_top_on_the_structures_mesh": -0.39, "parting_O14–Si15_Å": 3.25, "bonded": "O to 1 Si (×2); Si to 3 Co and 4 Si"}}, "at_the_top": {"bonds_to_the_slab_Å": {"O6–Si(s)": [1.73], "Si15–Si(s)": [2.45, 2.59, 2.86, 2.87], "Si15–Co(s)": [2.63, 2.83]}, "own_bonds_Å": {"C1–C5": 1.49, "C5–O6": 1.33, "C5–C7": 1.38, "C7–C9": 1.44, "C9–C10": 1.51, "C9–O14": 1.26}, "bader_charge_e": -0.48, "bader_charges_e": {"C1": 0.01, "C5": 0.64, "O6": -1.35, "C7": -0.04, "C9": 0.85, "C10": -0.01, "O14": -1.14, "Si15": 0.37}, "work_function_eV": {"clean": 5.15, "with_it": 4.29}, "d_band_centre_of_the_bonded_atoms_when_clean_eV": -1.26, "largest_move_of_a_slab_atom_Å": 0.19, "wavenumbers_cm-1": "80i 39 50 73 93 113 117 139 150 171 182 202 230 304 354 470 486 514 607 630 785 904 924 990 998 1005 1012 1178 1217 1333 1337 1357 1404 1409 1422 1426 1492 1577 2885 2919 2979 2997 3046 3047 3097", "structure_Å": "C1 0.00 0.00 3.11; H2 -1.09 -0.08 3.23; H3 0.45 0.44 4.02; H4 0.17 0.69 2.26; C5 0.58 -1.33 2.79; O6 0.00 -1.99 1.79; C7 1.68 -1.84 3.44; H8 2.11 -1.19 4.21; C9 2.39 -3.07 3.19; C10 3.78 -3.18 3.75; H11 4.50 -3.01 2.92; H12 3.96 -4.20 4.13; H13 3.99 -2.45 4.54; O14 1.92 -4.03 2.53; Si15 3.25 -5.65 1.30; Si(s) -0.31 -1.65 0.12; Si(s) 3.48 -6.00 -1.52; Co(s) 1.62 -7.01 -0.57; Co(s) 3.42 -3.86 -0.62; Si(s) 3.48 -8.21 0.02; Si(s) 1.40 -4.79 -0.06; Si(s) 5.37 -4.88 0.03"}}, "run_times": ["a search for a fragment's poses with the learned potential PET-MAD (123 atoms): 1,653 s on 16 vCPUs (AMD EPYC).", "a search for a step's saddles with the learned potential PET-MAD (123 atoms): 2,505 s on 16 vCPUs (AMD EPYC).", "rev-vdW-DF2 search for a saddle and its ends in our DFT code, with the learned potential PET-MAD choosing the steps, 2 runs (123 atoms): 928 to 2,936 s each on 16 vCPUs (AMD EPYC).", "rev-vdW-DF2 relaxation of a slab in our DFT code (108 atoms): 32 s on 16 vCPUs (AMD EPYC).", "rev-vdW-DF2 single point on a slab in our DFT code, with a search for lower electronic states, 3 runs (108 to 123 atoms): 27 to 423 s each on 16 vCPUs (AMD EPYC).", "r²SCAN+rVV10 single point on a slab in our DFT code, with a search for lower electronic states, 2 runs (108 to 123 atoms): 159 to 265 s each on 16 vCPUs (AMD EPYC).", "optB88-vdW single point on a slab in our DFT code, with a search for lower electronic states, 2 runs (108 to 123 atoms): 43 to 129 s each on 16 vCPUs (AMD EPYC, Intel Xeon).", "RPBE single point on a slab in our DFT code, with a search for lower electronic states, 2 runs (108 to 123 atoms): 38 to 75 s each on 16 vCPUs (AMD EPYC).", "searches for saddles and their ends with a learned potential, and not DFT (123 atoms): 12 s on one shared H100.", "rev-vdW-DF2 force constants of an adsorbate by finite differences in our DFT code, 3 runs (123 atoms): 672 to 804 s each on 16 vCPUs (AMD EPYC)."]}